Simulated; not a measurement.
{"formula": "V2Au3Sb4", "space_group": "P6_3/mmc", "property": "Mössbauer parameters", "of": {"nucleus": "121Sb"}, "method": {"name": "r²SCAN", "program": "dft", "known_error": "In our tests its isomer shifts missed 16 measured ones by 0.5 mm/s on average, and its quadrupole couplings missed 83 measured ones of various elements, three of them Sb's, by 10% in the median."}, "notes": ["The parameters are for atoms at rest. Velocities are for the γ ray of 37.13 keV. The coupling is eQVzz, for the ground level's tabulated quadrupole moment Q of −543 mb (Stone, IAEA, INDC(NDS)-0833, 2021). A site's number counts its element's sites in the structure's order.", "The hyperfine field rests on the calculated magnetic order, leaves out its orbital and dipolar parts, and isn't given as a value. At Sb in Pd₂MnSb it was 15% too large (Phys. Rev. C 13, OSTI 7362589).", "The isomer shift is against InSb, from the density at the nucleus by a straight line that is fitted to the measured shifts of 16 sites. In our tests that line put InSb itself at +0.47 mm/s, and not at zero. How well it ranks similar crystals hasn't been tested.", "Spin–orbit coupling is left out, which can move the gradients at and beside Au and Sb. In our tests it moved some heavy elements' by next to nothing, and Bi's in Bi₂Se₃ by over half.", "The gradients are those of the magnetic state, whose order, uneven filling of the orbitals or slight distortion can give a site a gradient or an asymmetry that the structure's symmetry forbids.", "A range runs over a site's atoms, which the magnetic state makes differ.", "The remaining notes are on the crystal's structure and ground state.", "r²SCAN can give a metal moments that are too large, or that the real one lacks, and can choose the wrong order."], "caution": "The crystal's structure or ground state is in some doubt; see the notes after the results.", "structure": {"cell": {"a": 8.891, "c": 5.574}, "sites": [["V", "2a", 0, 0, 0], ["V", "2c", "1/3", "2/3", 0.25], ["Au", "6g", 0.5, 0, 0], ["Sb", "2d", "1/3", "2/3", 0.75], ["Sb", "6h", 0.1529, 0.3058, 0.25]], "relaxed_in": "r²SCAN", "starting_structure": "a guess, made by putting other elements into another crystal's structure, and relaxing or resizing it with learned potentials"}, "values": {"sites": {"Sb1": {"isomer_shift_mm_per_s": {"from": -1.01, "to": -0.86}, "quadrupole_coupling_mm_per_s": 14.5, "Vzz_1e21_V_per_m2": -33.1, "asymmetry": 0, "Vzz_axis": "along c (towards a neighbouring V)", "contact_hyperfine_field_T": null}, "Sb2": {"isomer_shift_mm_per_s": {"from": -0.78, "to": -0.75}, "quadrupole_coupling_mm_per_s": -15.88, "Vzz_1e21_V_per_m2": 36.2, "asymmetry": {"from": 0.67, "to": 0.73}, "Vzz_axis": "at right angles to c", "contact_hyperfine_field_T": null}}, "mean_isomer_shift_mm_per_s": -0.81}, "ground_state": {"method": "r²SCAN", "program": "dft", "energy_above_hull_meV_per_atom": 62, "magnetic_order": "ferrimagnetic"}, "notes_on_the_results": {"notes": ["At Sb1 the calculation gives a contact hyperfine field of size 0.4 to 4.0 T.", "At Sb2 the calculation gives a contact hyperfine field of size 18.0 T.", "By Löwdin's projections, Sb1's valence shell holds 1.77 s and 3.57 p electrons, of which the p orbital along the axis of Vzz holds 1.33 electrons, and the two across it 1.12 each on average; Sb2's valence shell holds 1.73 s and 3.55 p electrons, of which the p orbital along the axis of Vzz holds 1.02 electrons, and the two across it 1.26 each on average. These counts move charge from anions to cations, so they compare only between sites with like neighbours, and to about 0.03 electron. In our tests such counts followed large changes of a gradient, but not always those of about 10%. In a few test crystals an s electron was worth about −19 mm/s of shift, and a p electron +1.", "The remaining notes are on the crystal's structure and ground state.", "In its magnetic order, a distortion shifts atoms by up to 0.03 Å, which is averaged out in the structure that is given."]}, "run_times": {"this_property": ["r²SCAN single point with electric field gradients, 2 runs (36 atoms, spin-polarised): 4.0 min (100 k-points) and 7.5 min (144 k-points) on 16 vCPUs (Intel Xeon).", "r²SCAN single point (36 atoms, 144 k-points, spin-polarised): 7.0 min on 16 vCPUs (Intel Xeon).", "Together these used 4.9 vCPU-hours."]}}